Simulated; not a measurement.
{"formula": "CaAlB3O7", "space_group": "Cmme", "property": "band gap", "method": {"name": "HSE06, without phonons or spin–orbit coupling, but for the values that name the coupling", "program": "dft"}, "values": {"band_gap_eV": 7.26, "gap_type": "direct", "valence_top_at": "Γ", "conduction_bottom_at": "Γ", "least_direct_gap_eV": 7.26, "band_gap_with_spin_orbit_eV": 7.26}, "structure": {"cell": {"a": 7.959, "b": 11.717, "c": 4.368}, "sites": [["Ca", "4e", 0.25, 0.25, 0], ["Al", "4c", 0, 0, 0], ["B", "4b", 0.25, 0, 0.5], ["B", "8m", 0, 0.1367, 0.4578], ["O", "4g", 0, 0.25, 0.329], ["O", "8m", 0, 0.1313, 0.7761], ["O", "16o", 0.1466, 0.073, 0.3]], "relaxed_in": "r²SCAN", "starting_structure": "a measured one from the Crystallography Open Database"}, "ground_state": {"method": "r²SCAN", "program": "dft", "energy_above_hull_meV_per_atom": 0, "band_gap_eV": 5.94, "magnetic_order": "none"}, "notes_on_the_results": {"notes": ["Spin–orbit coupling doesn't change the gap in r²SCAN on this structure, and so is taken not to change HSE06's."], "on_the_method": {"known_error": "In our tests on 19 crystals other than halides to which it gave over 6 eV, HSE06 missed the measured gap, mostly an edge of absorption, by 0.65 eV on average, and was usually too narrow."}}, "run_times": {"this_property": ["HSE06 single point with band energies (24 atoms, 45 k-points, bands at 2 k-points): 45 s on 16 vCPUs (Intel Xeon).", "r²SCAN+SOC single point with band energies (24 atoms, 54 k-points, with a search for the band edges): 3.3 min on 16 vCPUs (Intel Xeon).", "Together these used 65 vCPU-minutes.", "Of these, the runs added for a study of the band edges with spin–orbit coupling used 53 vCPU-minutes."]}}